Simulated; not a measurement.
{"property": "adsorption energy", "adsorbate": "CH4", "adsorbate_name": "methane", "adsorbate_formula": "CH4", "surface": "bare Rh(111)", "series": ["Adsorption of the hydrides of C, N, O and F on bare Rh(111), changing the element", "Adsorption of the fluoromethanes on bare Rh(111), changing the number of F", "Adsorption of CHx on bare Rh(111), changing the number of H", "Adsorption of compounds of C on bare Rh(111), changing the ligands", "Adsorption of the compounds MH4 on bare Rh(111), changing the central atom M", "Adsorption of CH4 on the close-packed faces of bare metals, changing the metal"], "definition": "The energy of the slab with one adsorbate, less those of the relaxed clean slab and the free adsorbate, so that a negative one means binding. It has no zero-point, thermal or spin–orbit term.", "method": "Plane-wave PAW DFT, with a dipole correction and Gaussian smearing of 0.2 eV, extrapolated to none. r²SCAN+rVV10 relaxed the slabs at a cutoff of 570 eV with a shifted 2×2 mesh, and their energies are single points with a Γ-centred 3×3 mesh. rev-vdW-DF2 and vdW-DF2 each relaxed the lowest structure and its references again, with no search of its own (so a looser form may be lower in it) and with the slab scaled to its own lattice, at 510 eV (570 for vdW-DF2). The free adsorbate is in a box, at Γ with 0.01 eV of smearing. The DFT code's cutoffs are the middle of a smooth edge, and its single points have its search for lower electronic states. The slab's runs have no spin, though r²SCAN+rVV10 would lower the clean one's free energy at this smearing by 0.10 eV by making it magnetic, which is probably an artefact.", "slab": "The slab was cut from the bulk crystal, with 4 atomic layers. The lowest 2 are held at the bulk's places. Its cell has 64 Rh, and one adsorbate on one side, which is 1.01 per nm².", "search": "The learned potential PET-MAD with D3 and another learned potential proposed poses from 208 starts and 48 further moves. DFT took a few steps in 10 trials, and went on to relax 3. The search was for the whole molecule, and didn't look for its reactions, whose products may lie much lower. Starts were put in contact, so a barrier may lie between the gas and a structure here.", "known_errors": "Against 16 measured energies of NH₃ and small organic molecules on Cu, Ag, Au and Pt, r²SCAN+rVV10 failed our check. It missed them by 0.22 eV on average (31% of their mean), always binding too strongly, and changes between like cases by 0.22 eV (42%). The other methods' errors in the energies were 11% in rev-vdW-DF2, 34% in vdW-DF2 and 55% in RPBE (4 cases). Against the RPA on its own structures, on Cu, Ru, Mo and TiN, r²SCAN+rVV10 bound molecules more strongly by 0.42 eV on average (44%, in 38 cases), and atoms and radicals by 0.45 eV (12%, in 17). rev-vdW-DF2 did so by 21% and 13%. In 70 random cases, two searches that were at least as thorough as this one differed by over 0.05 eV in five (by up to 1.2 eV, or about 50%), and in a sixth only one of them found a minimum with the molecule whole. So a lower structure is missed in a few per cent or more. In 25 cases, 1.3 to 2 times the area moved the energy by 0.02 eV on average (1%), and 0.19 at most. On ten metallic faces two more held layers moved CO's and O's energies by 0.06 eV on average (2%), and by 0.13 at most.", "adsorption_energy_eV": {"r²SCAN+rVV10": -0.21, "rev-vdW-DF2": -0.14, "vdW-DF2": -0.14}, "agreement": "The 3 functionals agree on the sign. They span 0.07 eV, or 33% of r²SCAN+rVV10's value.", "in_r²SCAN+rVV10": {"geometry": {"about": "A bond here is a distance within 0.4 Å of the sum of two covalent radii, or 0.3 Å with H, and a partial one within about 0.7 Å.", "binding": "Its H is near enough to the surface's Rh for a long or partial bond.", "bonds_to_the_surface": {"adsorbate H (which had bonds to 1 C) to surface Rh": {"ang": [2.4], "bond_index_ICOBI": [0.02]}}, "height_of_its_lowest_C_over_the_outermost_Rh_ang": 3.15, "its_most_changed_bonds_free_and_adsorbed_ang": {"C–H": [[1.088, 1.1], [1.087, 1.09], [1.087, 1.089], [1.088, 1.089]]}, "largest_move_in_the_slab_but_for_H_ang": {"Rh": 0.02}, "shortest_distance_to_its_periodic_images_ang": 8.93}, "parts_of_the_energy_eV": {"straining_the_slab": 0.0, "straining_the_adsorbate": 0.0, "joining_the_two_in_those_shapes": -0.21}, "rVV10's_term_within_the_whole_eV": -0.14, "bader_charges_e": {"net_on_the_adsorbate's_atoms": -0.01, "at_its_closest_bonds_before_and_after": {"adsorbate H (which had bonds to 1 C)": [0.0, -0.02], "surface Rh": [-0.06, -0.02]}}, "dipole_of_the_free_adsorbate_debye": 0.0, "work_function_clean_and_covered_eV": [5.23, 5.0], "d_band_centre_of_the_clean_site_from_the_fermi_level_eV": {"Rh": -1.91}, "vibrations": {"about": "Harmonic and unscaled. The slab is fixed. Modes against the surface are rough, and those under 100 cm⁻¹ aren't listed.", "free_per_cm": [3151, 3149, 3149, 3031, 1561, 1561, 1326, 1325, 1325], "adsorbed_per_cm": [3135, 3134, 3056, 2927, 1534, 1513, 1312, 1302, 1286, 165], "change_of_zero_point_energy_on_adsorption_eV": 0.0}, "structure": {"about": "In Å, from the slab's nearest atom, with z along the outward normal.", "cell_ang": [[10.714, 0.0, 0.0], [-5.357, 9.279, 0.0], [0.0, 0.0, 23.0]], "adsorbate": ["C -0.03 -0.51 3.13", "H -0.03 -0.04 4.12", "H 0.83 -1.15 3.02", "H 0.01 0.30 2.38", "H -0.95 -1.08 3.00"], "nearest_atoms_of_the_slab": ["Rh 0.00 0.00 0.00", "Rh -1.34 -2.32 -0.02", "Rh 1.34 -2.32 -0.02", "Rh 1.34 2.32 -0.02", "Rh -1.34 2.32 -0.02", "Rh 2.68 0.00 -0.02", "Rh -2.68 0.00 -0.02", "Rh -4.02 -2.32 -0.02", "Rh 4.02 -2.32 -0.02", "Rh 0.00 -4.64 -0.02"]}}, "as_the_other_functionals_relaxed_it": {"rev-vdW-DF2": {"lattice_longer_by_percent": 0.6, "binding": "No atom of it is within bonding distance of the surface, and it has no ordinary hydrogen bond.", "distance_from_its_H_to_Rh_ang": 2.6}, "vdW-DF2": {"lattice_longer_by_percent": 4.3, "binding": "No atom of it is within bonding distance of the surface, and it has no ordinary hydrogen bond.", "distance_from_its_H_to_Rh_ang": 3.21}}, "orbital_levels_from_the_vacuum_eV": {"about": "An empty level within 1.2 eV of the vacuum is left out.", "r²SCAN+rVV10": {"free_adsorbate": {"highest_filled": -9.78}}}, "runs_below": "They are those on the slab with its adsorbate, and any that ran out of memory. The references' had like inputs, and are left out with their warnings. The first steps were stopped after six on purpose, which the DFT code can call a failure.", "run_times": ["relaxations with a learned potential, and not DFT (69 atoms): 13 s on one shared H100.", "search for poses with the learned potential PET-MAD-S 1.6.0 and D3 (69 atoms): 670 s on 16 vCPUs (AMD EPYC).", "r²SCAN+rVV10 first steps from several poses in the DFT code, 3 runs (69 atoms): 385 to 1,465 s each on 8 vCPUs (AMD EPYC, Intel Xeon).", "r²SCAN+rVV10 relaxation, 3 runs (69 atoms): 82 to 291 s each on 8 vCPUs (AMD EPYC, Intel Xeon).", "r²SCAN+rVV10 forces at displaced structures, for vibrations, in the DFT code (69 atoms): 1,516 s on 8 vCPUs (AMD EPYC).", "r²SCAN+rVV10 single point (69 atoms): 1,563 s on 8 vCPUs (Intel Xeon).", "rev-vdW-DF2 relaxation (69 atoms): 517 s on 8 vCPUs (Intel Xeon).", "rev-vdW-DF2 single point (69 atoms): 104 s on 8 vCPUs (AMD EPYC).", "vdW-DF2 relaxation (69 atoms): 316 s on 8 vCPUs (AMD EPYC).", "vdW-DF2 single point (69 atoms): 174 s on 8 vCPUs (Intel Xeon)."]}